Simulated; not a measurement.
{"formula": "La2Ni3Si", "space_group": "P6_3/mmc", "property": "Bader charges", "method": {"name": "r²SCAN, with Bader's analysis of the density", "program": "our DFT code", "known_error": "In our tests on over 100 crystals, our DFT code's and VASP's mean charges of an element differed by 0.01 e in the median, and by about 0.3 e at most, in perchlorates, where our DFT code's match a calculation with all the electrons."}, "notes": ["A Bader charge is not an oxidation state: in a salt it's usually smaller, and in an alloy it also counts how the atoms share the space.", "Our own script averages the atoms' charges, and gives any maximum of the density on a bond between two like atoms of a non-metal or metalloid to those atoms.", "Electrons between the atoms, as in an electride, count as an atom's unless the density has a maximum there."], "values": {"mean_charges_e": {"La": 1.17, "Ni": -0.59, "Si": -0.56}, "mean_basin_volumes_Å3": {"La": 19.9, "Ni": 15.3, "Si": 16.8}}, "structure": {"cell": {"a": 5.41, "c": 8.078}, "sites": [["La", "4f", "1/3", "2/3", 0.0547], ["Ni", "6h", 0.8434, 0.6868, 0.25], ["Si", "2a", 0, 0, 0]], "relaxed_in": "r²SCAN", "starting_structure": "a calculated one from the Alexandria database"}, "ground_state": {"method": "r²SCAN", "program": "our DFT code", "energy_above_hull_meV_per_atom": 78, "magnetic_order": "none"}, "run_times": {"this_property": ["Our DFT code, r²SCAN single point with Bader charges (12 atoms, 486 k-points): 54 s on 4 vCPUs (Intel Xeon)."]}}